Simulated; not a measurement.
{"formula": "Ni5PtZn2", "space_group": "Cmmm", "property": "Bader charges", "method": {"name": "r²SCAN, with Bader's analysis of the density", "program": "our DFT code", "known_error": "In our tests on over 100 crystals, our DFT code's and VASP's mean charges of an element differed by 0.01 e in the median, and by about 0.3 e at most, in perchlorates, where our DFT code's match a calculation with all the electrons."}, "notes": ["Sites are numbered by element in the order of the structure's list, and are given only where an element's atoms differ by 0.05 e or more.", "A Bader charge is not an oxidation state: in a salt it's usually smaller, and in an alloy it also counts how the atoms share the space.", "Our own script averages the atoms' charges, and gives any maximum of the density on a bond between two like atoms of a non-metal or metalloid to those atoms.", "Electrons between the atoms, as in an electride, count as an atom's unless the density has a maximum there.", "The values leave out spin–orbit coupling.", "The remaining notes are on the crystal's structure and ground state.", "r²SCAN can give a metal moments that are too large, or that the real one lacks, and can choose the wrong order."], "structure": {"cell": {"a": 7.201, "b": 7.318, "c": 3.565}, "sites": [["Ni", "2a", 0, 0, 0], ["Ni", "4e", 0.25, 0.25, 0], ["Ni", "4j", 0, 0.242, 0.5], ["Pt", "2b", 0.5, 0, 0], ["Zn", "4h", 0.2419, 0, 0.5]], "relaxed_in": "r²SCAN", "starting_structure": "a calculated one from the Alexandria database"}, "values": {"mean_charges_e": {"Ni": -0.01, "Pt": -0.81, "Zn": 0.42}, "charges_of_unlike_sites_e": {"Ni1": -0.1, "Ni2": 0.02, "Ni3": 0.01}, "mean_basin_volumes_Å3": {"Ni": 11.2, "Pt": 17.3, "Zn": 10.3}}, "ground_state": {"method": "r²SCAN", "program": "our DFT code", "energy_above_hull_meV_per_atom": 55, "magnetic_order": "ferromagnetic"}, "run_times": {"this_property": ["Our DFT code, r²SCAN single point with Bader charges (8 atoms, 900 k-points, spin-polarised): 45 s on 16 vCPUs (AMD EPYC)."]}}